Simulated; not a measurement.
{"formula": "K3CeSm3S8", "space_group": "R-3m", "property": "refractive index and optical absorption", "method": {"name": "r²SCAN+rVV10 by independent particles, moved to HSE06's gap, without excitons, local fields, phonons or spin–orbit coupling", "program": "our DFT code", "known_error": "We have no test with 4f electrons held in the core, and in our tests on 54 other crystals with direct gaps over 1.2 eV, it missed the refractive index measured below the gap by 3% on average."}, "notes": ["The 4f electrons of Sm are held in the core, so every transition from or to them is missing, and the real crystal can absorb light below these onsets. r²SCAN+rVV10 misplaces the f levels of Ce, so the transitions from or to them are unreliable.", "The onsets share the error of HSE06's gap. In our three tests on gaps that end in an empty f level, HSE06 without spin–orbit coupling lay 0 to 1.1 eV above the measured optical gap.", "The remaining notes are on the crystal's structure and ground state.", "Sm is calculated as trivalent, with its 4f electrons held in the core, so their moment and levels are left out. Its PAW file is pslibrary's, regenerated with an added f projector that was set by agreement with VASP.", "r²SCAN leaves the 4f electron of trivalent Ce at the Fermi level, which can make an insulator a metal. A partly filled 4f shell has several states in r²SCAN, and a calculation can end in one that is up to 0.1 eV per atom above the lowest. Sm's empty 4f level may really lie below the conduction band, and narrow the gap.", "The gap in r²SCAN+rVV10 is typically 20 to 30% too narrow, by our tests."], "caution": "The crystal's structure or ground state is in some doubt; see the notes after the results.", "values": {"refractive_index_at_long_wavelengths": 2.16, "electronic_permittivity": 4.65, "refractive_index_at_589_nm": 2.29, "refractive_index_at_589_nm_by_polarisation": {"across c": 2.37, "along c": 2.12}, "birefringence_at_long_wavelengths": 0.182, "birefringence_at_589_nm": 0.251, "abbe_number": null, "onset_of_direct_absorption_at_1_per_μm_eV": 2.85, "onset_above_band_gap_eV": 0.28, "onset_of_direct_absorption_at_10_per_μm_eV": 3.16, "direct_absorption_at_589_nm_per_μm": 0, "efficiency_of_an_ideal_solar_cell_0.5_μm_thick_by_direct_absorption_percent": 6.8}, "structure": {"cell": {"a": 8.183, "c": 22.013}, "sites": [["K", "9d", 0.5, 0, 0.5], ["Ce", "3a", 0, 0, 0], ["Sm", "9e", 0.5, 0, 0], ["S", "6c", 0, 0, 0.2643], ["S", "18h", 0.1628, 0.8372, 0.067]], "relaxed_in": "r²SCAN+rVV10", "starting_structure": "a calculated one from the Alexandria database"}, "ground_state": {"method": "r²SCAN+rVV10", "program": "our DFT code", "energy_above_hull_meV_per_atom": 34, "magnetic_order_without_the_4f_moments_of_Sm": "none"}, "notes_on_the_results": {"notes": ["Every transition is moved up by 1.15 eV, which makes the least direct gap 2.64 eV, as in HSE06. The band gap in HSE06 is 2.57 eV, and without phonons nothing is absorbed between the two.", "The transition across r²SCAN+rVV10's least direct gap, at Γ, is forbidden or nearly so: its Kane energy 2|p|²/m is under 0.01 eV. The first transition at that point whose mean Kane energy is 1 eV or more lies 1.61 eV higher.", "Some polarisation reaches 1 per μm at 2.84 eV, and at 2.93 eV all of them do, a spread of 0.09 eV. By axis, it is first reached at 2.84 eV across c and 2.93 eV along c.", "Up to 10 eV, the mean ε₂, smoothed by 0.1 eV, has peaks of 2.6 at 3.4 eV, 5.9 at 5.2 eV and 8.0 at 7.9 eV.", "The mean index rises by 0.1417 from 656 to 486 nm, for an Abbe number of 9.1, which doesn't count, since the crystal absorbs at or near those wavelengths.", "Sunlight (AM1.5G) offers 5.4 mA/cm² above the band gap of 2.57 eV, of which a film 500 nm thick on a mirror, with no reflection at its front, absorbs 3.3 by direct transitions. With only the radiative loss of a perfect absorber with that gap, a film's efficiency would be 6.8%.", "The remaining notes are on the crystal's structure and ground state.", "Its Ce comes out tetravalent, with no moment, which is doubtful in a compound without N, O, F or Cl: in our tests Ce was trivalent in all 30 such compounds that had a gap and a measured structure, though most of their formulas ask for that. So the real crystal, if it exists, may have moments on Ce, and then a narrower gap or none, whatever the method's usual error."]}, "run_times": {"this_property": ["Our DFT code, HSE06 single point with band energies (15 atoms, 50 k-points, bands at 3 k-points): 1.7 min on 16 vCPUs (AMD EPYC).", "Our DFT code, r²SCAN+rVV10 single point with independent-particle optics (15 atoms, 50 k-points, 163 bands, k·p interpolation between the k-points): 4.0 min on 4 vCPUs (Intel Xeon).", "Our DFT code, r²SCAN+rVV10 single point with independent-particle optics (15 atoms, 50 k-points, 1 k-point for the optics, 51 empty bands): 96 s on 4 vCPUs (Intel Xeon).", "Together these used 49 vCPU-minutes."]}}